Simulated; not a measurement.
{"formula": "GdSbBr6", "space_group": "C2", "property": "Mössbauer parameters", "of": {"nucleus": "155Gd"}, "method": {"name": "r²SCAN+rVV10", "program": "dft", "known_error": "In our tests its isomer shifts missed 17 measured ones by 0.02 mm/s on average, of a range of 0.7."}, "notes": ["The parameters are for atoms at rest. Velocities are for the γ ray of 86.5 keV. The coupling is eQVzz, for the ground level's tabulated quadrupole moment Q of +1270 mb (Stone, IAEA, INDC(NDS)-0833, 2021).", "The isomer shift is against a source in SmPd₃, from the density at the nucleus by a straight line that is fitted to the measured shifts of 17 sites. Thirteen of those sites are in closely related silicides, and none is in an oxide. In our tests on three metals, Vzz was 0.4 to 1.6 times the measured one.", "Spin–orbit coupling is left out, which can move the gradients at and beside Gd and Sb. In our tests it moved some heavy elements' by next to nothing, and Bi's in Bi₂Se₃ by over half.", "The gradients are those of the magnetic state, whose order, uneven filling of the orbitals or slight distortion can give a site a gradient or an asymmetry that the structure's symmetry forbids.", "The remaining notes are on the crystal's structure and ground state.", "The gap of a halide in r²SCAN+rVV10 is typically 25 to 35% too narrow, by our tests.", "With spin–orbit coupling a gap in r²SCAN+rVV10 is usually too narrow, so it needn't be nearer the real one than the gap without.", "r²SCAN+rVV10 can choose the wrong magnetic order, or give one to a crystal that really has none."], "caution": "The crystal's structure or ground state is in some doubt; see the notes after the results.", "values": {"sites": {"Gd": {"isomer_shift_mm_per_s": 0.52, "quadrupole_coupling_mm_per_s": 1.04, "Vzz_1e21_V_per_m2": 2.37, "asymmetry": 0.2, "Vzz_axis": "at 53° to its shortest bond (to Br)"}}}, "structure": {"cell": {"a": 7.097, "b": 12.269, "c": 6.752, "beta": 110.35}, "sites": [["Gd", "2a", 0, 0, 0], ["Sb", "2a", 0, 0.3328, 0], ["Br", "4c", 0.2366, 0.1672, 0.2562], ["Br", "4c", 0.2444, 0.3376, 0.7501], ["Br", "4c", 0.2471, 0.9944, 0.7495]], "relaxed_in": "r²SCAN+rVV10", "starting_structure": "a calculated one from the Open Quantum Materials Database"}, "ground_state": {"method": "r²SCAN+rVV10", "program": "dft", "energy_above_hull_meV_per_atom": 23, "magnetic_order": "ferromagnetic", "kind_of_order_is_decided_in_this_method": false}, "notes_on_the_results": {"notes": ["No hyperfine field is given, since in our tests at Eu and Gd its contact part was 3 to 8 times the whole measured field.", "The remaining notes are on the crystal's structure and ground state.", "The magnetic order is undecided, since the lowest states are too close to rank with confidence."]}, "run_times": {"this_property": ["r²SCAN+rVV10 single point with electric field gradients (8 atoms, 160 k-points, spin-polarised): 42 s on 16 vCPUs (Intel Xeon)."]}}